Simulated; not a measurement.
{"formula": "Y2Al2SnSi", "space_group": "Amm2", "property": "optical response and colour of a metal", "method": {"name": "r²SCAN", "program": "dft", "known_error": "In our tests on 21 metals, its reflectance near 633 nm missed the measured one by 4 percentage points in the median, but by 19 to 28 in copper, TiN and AuAl₂, and in an earlier test by 38 in VN."}, "notes": ["The spectrum is that of independent particles, without local fields or spin–orbit coupling. The free electrons' damping isn't calculated, but taken as 0.1 eV. The transitions between bands are smeared by 0.1 eV, and their lifetimes, which would smooth peaks and dips, are left out.", "A reflectance is a flat surface's at normal incidence, and the colour is that of its mirror reflection in daylight. They and ε are means over polarisations. The film is free-standing and has that mean ε, and the sunlight is AM1.5G. The sphere is far smaller than the wavelength, and a value for a range is a mean over photon energy. The dip is the lowest clear local minimum from 390 to 750 nm, and its place is only rough.", "The lowest plasmon is taken as the first energy at which ε₁ rises through zero with an ε₂ under 2, or under 5 if that zero is sharp. The strongest peak of energy loss can lie far higher. Over 8 eV ε₁ often grazes zero, so the plasmon can be many eV wide, and another zero could have counted. Its energy hasn't been tested against measurement."], "values": {"unscreened_plasma_energy_of_free_electrons_eV": 3.98, "least_unscreened_plasma_energy_over_polarisations_eV": 3.11, "polarisation_of_plasmon_and_onset": "along b", "lowest_plasmon_eV": 14.77, "interband_onset_eV": null, "reflectance_percent": {"450 nm": 52, "550 nm": 54, "633 nm": 54, "650 nm": 54}, "permittivity_at_633_nm": {"ε1": 4.6, "ε2": 23}, "dip_in_reflectance": {"wavelength_nm": 440, "reflectance_percent": 52}, "interband_ε2": {"0.5 eV": 30, "0.75 eV": 34, "1 eV": 32, "1.25 eV": 26, "1.5 eV": 24, "2 eV": 22, "3 eV": 19, "5 eV": 8.2}, "colour_CIELAB": {"L*": 78, "a*": -1, "b*": 1, "C*": 2}, "sunlight_absorbed_by_an_opaque_piece_percent": 44, "daylight_through_a_10_nm_film_percent": 19, "width_of_hyperbolic_range_eV": 0.0, "absorption_of_a_small_sphere_in_water_um2_per_um3": {"400 to 700 nm": 12, "700 to 1350 nm": 4.5}, "mean_interband_ε2_from_800_to_2500_nm": 29}, "structure": {"cell": {"a": 5.907, "b": 4.106, "c": 10.689}, "sites": [["Y", "2a", 0, 0, 0], ["Y", "2b", 0.5, 0, 0.3769], ["Al", "4c", 0.2662, 0, 0.6755], ["Sn", "2a", 0, 0, 0.2884], ["Si", "2b", 0.5, 0, 0.079]], "relaxed_in": "r²SCAN", "starting_structure": "a calculated one from the Open Quantum Materials Database"}, "ground_state": {"method": "r²SCAN", "program": "dft", "energy_above_hull_meV_per_atom": 49, "magnetic_order": "none"}, "notes_on_the_results": {"notes": ["The free electrons' plasma energy is 3.98 eV (4.0 along a, 4.7 along b and 3.1 along c). The plasmon is given for light polarised along b, where the crystal conducts best. That polarisation's ε₁ first rises through zero at 2.38 eV, but with an ε₂ of 17 that is too damped to count as a plasmon. The lowest zero that is sharp, or has little loss, is the plasmon at 14.77 eV.", "Up to 8 eV, the mean ε₂ of the transitions between bands has a local peak of 35 at 0.8 eV. For light polarised along b, the ε₂ of the transitions between bands is already over 1 at 0.3 eV, the lowest energy that is looked at, so no onset is given. A clear window, in which it stays under 1 just above the plasmon, is looked for only where the plasmon lies under 5 eV.", "At 633 nm, by axis, ε is 7.0 + 27i along a, −2.9 + 19i along b and 9.8 + 23i along c. Depending on the polarisation, it reflects 55% along a, 56% along b and 51% along c, a contrast of 5 points.", "The absorption of a small sphere of it in water has no strong, clear peak between 0.5 and 5 eV, but rises to 61 μm² per μm³ by 5 eV. The sphere's plasmon needs ε₁ near −3.5 and a small ε₂.", "From 0.58 eV to 3.17 eV, ε₁ is negative for one polarisation and positive for another. But to count as hyperbolic it has to be larger in size than ε₂ in both, and no such range is 0.05 eV wide. Within that stretch it comes nearest at 1.76 eV, where ε is 10 + 23i along a, −6.1 + 23i along b and 12 + 23i along c."]}, "run_times": {"this_property": ["r²SCAN single point with independent-particle optics (6 atoms, 480 k-points, 240-point k-mesh for the optics, 72 bands, k·p interpolation between the k-points): 53 s on 4 vCPUs (AMD EPYC)."]}}